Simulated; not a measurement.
{"formula": "InAl7N8", "space_group": "Cm", "property": "point defect", "of": {"defect": "Al on In's site"}, "method": {"name": "HSE06 supercell at one k-point, with the atoms relaxed from where r²SCAN left them after a search in PBEsol, and corrected for its size, with r²SCAN's changes of energy in a larger supercell of 128 atoms", "program": "VASP 6.6.1, with our DFT code for the band gap and the permittivities, and pydefect 0.10.1 for the correction", "known_error": "This sort of defect wasn't checked systematically, but donors' levels deeper than 0.1 eV were 0.3 eV from measured ones on average, and anion vacancies' 0.5 eV; those tests had no larger supercell and no relaxation in the hybrid."}, "notes": ["Charges from +2 to −2 were calculated, in a supercell of 64 atoms whose images lie 9.8 Å apart. There, at one mean-value k-point, away from Γ, VASP relaxed 22 defect structures with PBEsol, and then, with r²SCAN, the best at each charge that the defect held. A relaxation stops, often at its first step in the second functional, once it is predicted to gain under 4 meV more in the first or 8 meV in the second, and that gain is counted. One that runs out of steps may have up to 50 meV left. The size correction (after Kumagai and Oba) uses a static permittivity of 8.2 to 9.5 by axis.", "An electron that might trap itself beside it wasn't sought. Only the nearest neighbours are listed, so longer bonds may be left out.", "The remaining notes are on the crystal's structure and ground state.", "The gap in r²SCAN is typically 20 to 30% too narrow, by our tests."], "caution": "Some of these results are doubtful; see the notes after them.", "structure": {"cell": {"a": 10.17, "b": 6.314, "c": 7.463, "beta": 132.77}, "sites": [["In", "2a", 0, 0, 0], ["Al", "2a", 0.0872, 0, 0.6678], ["Al", "2a", 0.5007, 0, 0.0077], ["Al", "2a", 0.5767, 0, 0.6676], ["Al", "4b", 0.2497, 0.2528, 0.5039], ["Al", "4b", 0.3372, 0.2498, 0.1753], ["N", "2a", 0.2086, 0, 0.0022], ["N", "2a", 0.277, 0, 0.6696], ["N", "2a", 0.6919, 0, 0.0059], ["N", "2a", 0.7505, 0, 0.6437], ["N", "4b", 0.0273, 0.2674, 0.1858], ["N", "4b", 0.4389, 0.2528, 0.5055]], "relaxed_in": "r²SCAN", "starting_structure": "an ordered model of a disordered alloy, made by putting other elements into a structure from the Materials Project or the Crystallography Open Database and relaxing it with the learned potential PET-OMat"}, "values": {"host_band_gap_eV": 4.55, "stable_charges": [0], "transition_levels": []}, "ground_state": {"method": "r²SCAN", "program": "our DFT code", "energy_above_hull_meV_per_atom": 46, "magnetic_order": "none"}, "notes_on_the_results": {"notes": ["VASP then relaxed the perfect cell and two of the defect's structures in HSE06, on the same lattice. The perfect cell's atoms moved by up to 0.01 Å, which gained 0.01 eV, and the defect's structures were given the same moves beforehand. The valence-band top is the perfect cell's highest level, moved by r²SCAN's step from its k-point to the true top. The gap of 4.55 eV is HSE06's by our DFT code on r²SCAN's structure, plus the 0.02 eV by which relaxing widened it at the cell's k-point.", "With r²SCAN, VASP also relaxed the states that are stable or nearly so in a larger supercell, of 128 atoms whose images lie 12.0 Å apart, and corrected them likewise. That changed their energies by 0.00 eV at 0. HSE06 wasn't run in that cell, and its energies at those charges are given the same changes.", "The defect is neutral at every Fermi level, with no level found in the gap. No positive state was found to be stable in the gap. No negative state was found to be stable in the gap.", "Counting from the valence-band top, the study from r²SCAN's energies, in HSE06's gap of 4.53 eV on r²SCAN's structure, has no level in the gap.", "At a charge of 0, it has 4 N at 1.88 to 1.91 Å, where In had 4 N at 2.07 to 2.10 Å.", "The defect's own relaxation in HSE06 gained 0.01 eV at +2 and 0.00 eV at 0.", "HSE06 often makes so wide a gap too narrow, by a few tenths of an eV or, in the widest, by over 2 eV, so levels may lie further from one edge or both than is given, and one just inside the true gap may be missed."]}, "run_times": {"this_property": ["Our DFT code, r²SCAN single point (16 atoms, 63 k-points): 10 s on 4 vCPUs (AMD EPYC).", "Our DFT code, HSE06 single point (16 atoms, 32 k-points): 27 s on 16 vCPUs (AMD EPYC).", "Our DFT code, r²SCAN single point with band energies (16 atoms, 108 k-points, bands at 4 k-points): 10 s on 4 vCPUs (AMD EPYC).", "Our DFT code, r²SCAN DFPT Γ-point phonons, permittivity and Born charges with their ground state (16 atoms, 63 k-points, 63-point k-mesh for the density and further k-points of its own for the field's response): 34 s on 16 vCPUs (Intel Xeon).", "pydefect, finite-size charge corrections, 25 runs: 2 to 3 s each on 4 vCPUs, summing to 58 s.", "Its runs, timed or not, include those on the perfect crystal, and the semilocal search for the defect's structures."]}}